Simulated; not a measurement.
{"formula": "Be3(AsO4)2·2H2O", "space_group": "C2/c", "property": "electric field gradients and quadrupole couplings", "method": {"name": "r²SCAN", "program": "dft", "known_error": "In our tests on 74 crystals, 83 quadrupole couplings of various elements lay typically 10% from the measured ones, and within 25% four times in five, though small ones can be far off."}, "notes": ["The gradients are for atoms at rest. Vzz is the tensor's principal value of largest size. A coupling is the size of eQVzz/h, for the isotope's tabulated quadrupole moment Q (Stone, IAEA, INDC(NDS)-0833, 2021). A site's number counts its element's sites in the structure's order.", "Our tests had no ²H. Where water or a CH₃, NH₃ or NH₄ group turns, a measured coupling is an average, and can be far smaller.", "The remaining notes are on the crystal's structure and ground state.", "The gap in r²SCAN is typically 20 to 30% too narrow, by our tests."], "caution": "Some of these results are doubtful; see the notes after them.", "structure": {"cell": {"a": 16.351, "b": 4.655, "c": 9.877, "beta": 93.78}, "sites": [["Be", "4e", 0, 0.1916, 0.25], ["Be", "8f", 0.2472, 0.0543, 0.1611], ["H", "8f", 0.0647, 0.3983, 0.6909], ["H", "8f", 0.0935, 0.3316, 0.1052], ["As", "8f", 0.1545, 0.0522, 0.4018], ["O", "8f", 0.0479, 0.418, 0.1519], ["O", "8f", 0.0609, 0.0224, 0.8337], ["O", "8f", 0.1645, 0.0751, 0.0606], ["O", "8f", 0.1764, 0.4024, 0.3995], ["O", "8f", 0.2244, 0.1108, 0.8021]], "relaxed_in": "r²SCAN", "starting_structure": "a measured one from the Crystallography Open Database"}, "values": {"sites": {"Be1": {"Vzz_1e21_V_per_m2": 0.22, "asymmetry": 0.85, "isotope": "9Be", "quadrupole_coupling_size_MHz": 0.288, "highest_NQR_line_MHz": 0.16}, "Be2": {"Vzz_1e21_V_per_m2": -0.15, "asymmetry": 0.65, "isotope": "9Be", "quadrupole_coupling_size_MHz": 0.191, "highest_NQR_line_MHz": 0.102}, "H1": {"Vzz_1e21_V_per_m2": 3.93, "asymmetry": 0.13, "isotope": "2H", "quadrupole_coupling_size_MHz": 0.272, "highest_NQR_line_MHz": 0.212}, "H2": {"Vzz_1e21_V_per_m2": 3.11, "asymmetry": 0.14, "isotope": "2H", "quadrupole_coupling_size_MHz": 0.215, "highest_NQR_line_MHz": 0.168}, "As": {"Vzz_1e21_V_per_m2": 7.07, "asymmetry": 0.43, "Vzz_axis": "towards a neighbouring O", "isotope": "75As", "quadrupole_coupling_size_MHz": 53.1, "highest_NQR_line_MHz": 27.4}, "O1": {"Vzz_1e21_V_per_m2": -14.8, "asymmetry": 0.68, "isotope": "17O", "quadrupole_coupling_size_MHz": 9.17, "highest_NQR_line_MHz": 2.56}, "O2": {"Vzz_1e21_V_per_m2": 13.5, "asymmetry": 0.18, "isotope": "17O", "quadrupole_coupling_size_MHz": 8.33, "highest_NQR_line_MHz": 2.48}, "O3": {"Vzz_1e21_V_per_m2": 13.3, "asymmetry": 0.3, "isotope": "17O", "quadrupole_coupling_size_MHz": 8.26, "highest_NQR_line_MHz": 2.44}, "O4": {"Vzz_1e21_V_per_m2": 13.1, "asymmetry": 0.21, "isotope": "17O", "quadrupole_coupling_size_MHz": 8.13, "highest_NQR_line_MHz": 2.42}, "O5": {"Vzz_1e21_V_per_m2": 11.9, "asymmetry": 0.7, "isotope": "17O", "quadrupole_coupling_size_MHz": 7.34, "highest_NQR_line_MHz": 2.04}}}, "ground_state": {"method": "r²SCAN", "program": "dft", "energy_above_hull_meV_per_atom": 0, "magnetic_order": "none"}, "notes_on_the_results": {"notes": ["By Löwdin's projections, As's p orbital along the axis of Vzz holds 0.65 electrons, and the two across it 0.65 each on average. These counts move charge from anions to cations, so they compare only between sites with like neighbours, and to about 0.03 electron. In our tests an imbalance of under 0.2 electron followed the gradient poorly.", "Where the asymmetry is near 1, Vzz's sign and axis say little."]}, "run_times": {"this_property": ["r²SCAN single point with electric field gradients (38 atoms, 108 k-points): 10 s on 16 vCPUs (AMD EPYC).", "r²SCAN single point (38 atoms, 108 k-points): 17 s on 16 vCPUs (AMD EPYC).", "Together these used 7.2 vCPU-minutes."]}}